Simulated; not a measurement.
{"material": "amorphous SiO₂/largely crystalline HfO₂ with an oxide layer of 75% Ce and 25% Sc", "family": "dipole layers between amorphous silica and largely crystalline hafnia", "design": {"dopant": "Ce", "codopant": "Sc", "share": 25}, "added_cations_1e14_per_cm2": {"Ce": 5.44, "Sc": 1.81}, "method": "Learned potentials made this structure. NEP89 quenched the two films, and PET-MAD relaxed them, and then, with every mass set to 25 u, melted the middle of the stack at 5000 K, held it at 3200 K for 4.5 ps, cooled it to 1400 K in 9 ps and then to 100 K, and relaxed it. r²SCAN at 500 eV (PAW, Γ point, dipole correction) then relaxed it for up to 12 steps, towards 0.12 eV/Å. Atoms tagged 0 stayed where the potentials put them, and those tagged 2 moved as one body. The undoped stacks' and crystalline oxides' values were calculated beforehand in the DFT code, with the same PAW files. A threshold shift is the vacuum step of a blank, which is the same stack with a layer of HfO₂, less this stack's.", "check_against_measurements": "This method missed its check: for six elements, differences between mean shifts were 0.32 V off, where 0.25 was allowed and predicting no change gives 0.44. That supports a large change's direction, and not its size. The other quantities are unchecked. No measured shift was compared for Ce. Measured with Sc alone, in other stacks: −0.05 V for a whole film of its oxide, with fixed charge taken out (Adachi et al., ECS Transactions 11(4), 157, 2007).", "limits": "There is no silicon channel, gate metal or fixed charge, and the layer was put at the interface by hand. The potentials have no explicit long-range electrostatics. PET-MAD's energies favour large dipoles more than r²SCAN's do, so it probably exaggerates differences between layers. The slab's free faces can set its gap. The melt's height is fixed by an assumed volume for each oxide, which the added thickness mostly repeats.", "note": "This is one small glass. Its step scatters from glass to glass by 0.6 to 1.2 V, depending on the layer, so only the mean of many is a prediction. A state's shares are as the DFT code divides it among the atoms, and another division would give other shares.", "zero_of_the_shifts": "The blank only adds HfO₂ to HfO₂, which should shift nothing, yet its vacuum step lies 0.26 ± 0.05 V from that of the stack with no layer, for an unknown cause. So the zero of these shifts is unsure by about that much, and those from the blank were mostly more negative than the measured ones.", "threshold_shift_of_all_cells_V": {"mean": -0.376, "standard_error": 0.057, "cells": 125, "mean_from_the_stack_with_no_layer": -0.111}, "r2SCAN": {"vacuum_step_hafnia_less_silica_eV": -0.04, "slab_gap_eV": 0.775, "highest_filled_state_shares": {"O": 0.94, "Si": 0.0, "Hf": 0.05, "Ce": 0.01, "Sc": 0.0}, "lowest_empty_state_shares": {"O": 0.03, "Si": 0.0, "Hf": 0.0, "Ce": 0.97, "Sc": 0.0}, "threshold_shift_V": -0.507, "largest_force_left_eV_per_angstrom": 1.379, "dopants": {"Ce": {"effective_coordination_number": 4.83, "oxygen_bond_angstrom": 2.21, "share_of_its_oxygens_on_Si": 0.42, "share_of_its_oxygens_on_Hf": 0.58}, "Sc": {"effective_coordination_number": 4.75, "oxygen_bond_angstrom": 2.085, "share_of_its_oxygens_on_Si": 0.64, "share_of_its_oxygens_on_Hf": 0.55}}, "Si_O_Si_bridges": 39, "oxygens_on_one_Si": 18, "O_O_bonds": 0}, "structure_from_the_learned_potentials": {"cell_angstrom": [10.5, 10.5, 29.0], "elements": "O O Si Si O O O O O Si O O O Si Si Si O O Si O Si O O Si O Si O Si O O O O O O O Si Si O Si O Si Si Si O O O Si Si O Si O O O O Si O O Si O O O O O O Si O O O O O Si O Hf O O O O Hf Hf Hf O O O O O Hf O Hf O Hf O O O O Hf Hf O O Hf O O O Hf Hf Hf O O O O Hf O O Hf O O Hf Hf O O O O O O O O Hf O Hf O O O O Hf O O O Hf Hf O Hf O O Hf O O O O Ce Sc O O Ce Ce O O O O O Sc Ce Ce O Ce O O O O", "tags": "01011100010100111110101100111011011000000010000101000001101110110101001122121222111121212111222212121112122211222112112212211112111212212221121211111111111111111111111", "positions_angstrom": [[4.548, 9.423, 6.12], [9.936, 3.516, 9.125], [1.286, 8.733, 8.729], [0.641, 2.534, 9.588], [3.736, 1.667, 13.487], [3.399, 1.194, 10.753], [8.358, 1.677, 8.29], [8.595, 7.397, 7.584], [8.01, 4.345, 7.396], [4.531, 6.99, 9.964], [7.079, 8.586, 5.631], [2.972, 9.392, 12.445], [4.397, 6.359, 8.507], [4.321, 5.8, 7.011], [7.221, 7.846, 10.894], [1.687, 5.178, 16.533], [8.57, 8.218, 10.032], [9.428, 4.668, 11.953], [8.312, 5.076, 10.886], [0.946, 1.65, 8.272], [9.347, 7.192, 9.0], [2.76, 8.645, 8.042], [6.321, 1.376, 9.746], [4.906, 2.818, 13.502], [8.089, 6.135, 5.404], [7.242, 4.876, 6.051], [7.013, 8.817, 12.153], [3.475, 2.436, 9.71], [0.908, 7.711, 12.175], [6.336, 0.711, 5.148], [5.843, 7.96, 9.997], [4.78, 5.812, 11.023], [6.229, 2.314, 7.188], [7.988, 7.207, 14.553], [4.369, 4.225, 12.942], [0.662, 1.818, 6.662], [0.393, 9.435, 6.055], [3.767, 2.085, 8.122], [6.037, 2.273, 5.59], [2.039, 2.406, 6.086], [8.977, 3.139, 7.859], [6.831, 1.205, 8.188], [2.086, 8.51, 11.384], [0.237, 0.528, 5.756], [6.647, 10.227, 7.567], [4.456, 2.57, 5.449], [3.451, 2.866, 6.705], [8.252, 0.703, 15.442], [1.895, 8.942, 5.613], [4.446, 5.78, 12.588], [9.952, 2.892, 6.577], [6.951, 3.549, 5.079], [3.434, 4.455, 6.987], [9.718, 8.455, 5.461], [8.378, 7.651, 5.996], [4.744, 3.373, 10.119], [2.076, 3.314, 9.872], [3.227, 8.516, 6.468], [9.007, 2.053, 14.958], [0.259, 1.7, 10.89], [3.158, 7.67, 10.474], [3.613, 6.975, 6.14], [0.902, 1.417, 17.699], [7.329, 3.799, 10.563], [6.135, 9.835, 6.07], [8.991, 5.73, 9.56], [0.512, 7.299, 8.906], [8.116, 3.705, 16.88], [0.296, 9.447, 7.668], [5.799, 5.492, 6.445], [6.12, 2.738, 10.666], [1.384, 9.421, 10.197], [1.687, 0.151, 22.392], [5.521, 8.905, 21.912], [9.912, 3.741, 18.818], [0.318, 0.154, 23.864], [4.088, 10.254, 19.983], [9.524, 1.9, 23.492], [1.686, 7.151, 22.39], [9.524, 8.899, 23.494], [4.331, 3.578, 19.561], [6.203, 1.993, 18.497], [4.787, 8.16, 15.504], [7.951, 8.926, 18.673], [5.567, 7.154, 23.87], [9.402, 7.785, 18.098], [8.378, 0.15, 23.92], [5.21, 5.463, 19.84], [2.798, 1.901, 22.108], [0.656, 5.369, 19.731], [1.191, 5.915, 17.891], [2.787, 9.507, 17.715], [0.319, 7.154, 23.865], [8.378, 3.651, 23.919], [4.271, 8.899, 23.496], [6.935, 7.151, 22.397], [0.196, 10.364, 13.469], [0.271, 5.406, 21.907], [6.441, 8.397, 14.065], [8.046, 1.901, 22.108], [6.622, 0.196, 20.265], [9.339, 6.257, 19.48], [8.092, 4.747, 18.656], [1.686, 3.651, 22.391], [5.754, 8.784, 19.734], [8.378, 7.15, 23.921], [5.567, 0.153, 23.869], [8.047, 5.402, 22.107], [5.342, 10.1, 13.942], [7.576, 0.439, 18.294], [8.049, 8.9, 22.108], [5.567, 3.653, 23.871], [4.27, 5.4, 23.497], [5.867, 2.178, 12.214], [6.945, 4.133, 20.225], [4.271, 1.9, 23.497], [3.099, 7.773, 14.554], [6.624, 7.017, 20.274], [0.272, 8.905, 21.908], [5.52, 5.406, 21.913], [4.176, 7.489, 19.553], [0.318, 3.652, 23.863], [3.126, 3.652, 23.919], [5.361, 6.784, 13.439], [2.142, 6.371, 15.488], [0.402, 1.844, 19.697], [6.027, 5.209, 18.036], [6.936, 0.15, 22.397], [0.512, 8.919, 18.608], [1.476, 3.584, 20.292], [0.369, 4.282, 16.022], [3.126, 0.15, 23.919], [2.459, 8.924, 19.613], [0.271, 1.906, 21.906], [2.8, 8.901, 22.104], [1.534, 0.229, 20.277], [9.523, 5.401, 23.493], [6.935, 3.651, 22.397], [5.52, 1.906, 21.913], [4.931, 1.603, 19.941], [10.162, 8.473, 16.222], [3.125, 7.15, 23.918], [0.978, 9.952, 16.945], [2.798, 5.401, 22.106], [8.5, 6.232, 17.088], [1.634, 7.102, 20.305], [9.213, 0.395, 16.789], [4.564, 10.325, 16.282], [4.586, 0.249, 12.27], [2.971, 6.382, 12.925], [10.265, 6.184, 14.142], [1.434, 1.278, 12.601], [4.976, 3.422, 17.054], [6.836, 0.824, 16.252], [3.916, 1.6, 17.087], [7.418, 6.318, 11.447], [5.623, 3.1, 14.888], [1.34, 3.333, 13.161], [9.907, 2.607, 16.81], [9.904, 8.479, 14.044], [0.916, 5.251, 12.634], [5.705, 9.667, 17.904], [8.661, 5.195, 15.252], [9.073, 1.277, 19.293], [2.112, 9.358, 15.231], [3.036, 4.308, 16.752], [8.095, 9.866, 14.505]]}, "structure_after_r2SCAN": {"cell_angstrom": [10.5, 10.5, 29.0], "elements": "O O Si Si O O O O O Si O O O Si Si Si O O Si O Si O O Si O Si O Si O O O O O O O Si Si O Si O Si Si Si O O O Si Si O Si O O O O Si O O Si O O O O O O Si O O O O O Si O Hf O O O O Hf Hf Hf O O O O O Hf O Hf O Hf O O O O Hf Hf O O Hf O O O Hf Hf Hf O O O O Hf O O Hf O O Hf Hf O O O O O O O O Hf O Hf O O O O Hf O O O Hf Hf O Hf O O Hf O O O O Ce Sc O O Ce Ce O O O O O Sc Ce Ce O Ce O O O O", "tags": "01011100010100111110101100111011011000000010000101000001101110110101001122121222111121212111222212121112122211222112112212211112111212212221121211111111111111111111111", "positions_angstrom": [[4.548, 9.423, 6.12], [9.948, 3.522, 9.116], [1.286, 8.733, 8.729], [0.66, 2.542, 9.588], [3.596, 1.862, 13.298], [3.46, 1.168, 10.657], [8.358, 1.677, 8.29], [8.595, 7.397, 7.584], [8.01, 4.345, 7.396], [4.543, 6.958, 9.971], [7.079, 8.586, 5.631], [3.216, 9.261, 12.388], [4.397, 6.359, 8.507], [4.321, 5.8, 7.011], [7.198, 7.95, 10.83], [2.23, 5.481, 16.405], [8.558, 8.273, 9.969], [9.349, 4.844, 12.154], [8.288, 5.166, 10.989], [0.946, 1.65, 8.272], [9.344, 7.207, 9.004], [2.76, 8.645, 8.042], [6.337, 1.444, 9.746], [4.916, 2.812, 13.542], [8.089, 6.135, 5.404], [7.242, 4.876, 6.051], [7.026, 8.996, 12.016], [3.496, 2.449, 9.698], [0.97, 7.803, 11.996], [6.336, 0.711, 5.148], [5.804, 7.992, 9.956], [4.824, 5.818, 11.075], [6.229, 2.314, 7.188], [8.341, 7.281, 14.258], [4.876, 4.435, 13.284], [0.662, 1.818, 6.662], [0.393, 9.435, 6.055], [3.767, 2.085, 8.122], [6.037, 2.273, 5.59], [2.039, 2.406, 6.086], [8.977, 3.139, 7.859], [6.831, 1.205, 8.188], [2.21, 8.596, 11.307], [0.237, 0.528, 5.756], [6.647, 10.227, 7.567], [4.456, 2.57, 5.449], [3.451, 2.866, 6.705], [8.95, 0.823, 15.197], [1.895, 8.942, 5.613], [4.585, 5.898, 12.668], [9.952, 2.892, 6.577], [6.951, 3.549, 5.079], [3.434, 4.455, 6.987], [9.718, 8.455, 5.461], [8.378, 7.651, 5.996], [4.742, 3.42, 10.128], [2.096, 3.343, 9.829], [3.227, 8.516, 6.468], [9.847, 2.011, 14.482], [0.301, 1.808, 10.954], [3.101, 7.552, 10.412], [3.613, 6.975, 6.14], [1.687, 1.535, 17.471], [7.337, 3.872, 10.627], [6.135, 9.835, 6.07], [9.08, 5.764, 9.678], [0.512, 7.299, 8.906], [8.9, 3.725, 16.543], [0.296, 9.447, 7.668], [5.799, 5.492, 6.445], [6.127, 2.798, 10.682], [1.487, 9.492, 10.143], [2.507, 0.247, 22.188], [6.342, 9.002, 21.708], [10.686, 3.774, 18.533], [1.139, 0.251, 23.66], [4.909, 10.25, 19.822], [10.344, 1.997, 23.288], [2.506, 7.248, 22.186], [10.344, 8.996, 23.29], [5.16, 3.786, 19.411], [7.117, 2.2, 18.358], [5.323, 8.45, 15.479], [8.714, 9.016, 18.399], [6.387, 7.25, 23.666], [10.163, 7.767, 17.952], [9.199, 0.247, 23.716], [6.021, 5.681, 19.686], [3.619, 1.997, 21.904], [1.363, 5.471, 19.581], [1.541, 6.209, 17.687], [3.494, 9.64, 17.544], [1.14, 7.25, 23.661], [9.199, 3.748, 23.715], [5.092, 8.996, 23.292], [7.756, 7.248, 22.193], [0.564, 10.257, 13.204], [1.092, 5.503, 21.703], [6.796, 8.641, 13.992], [8.867, 1.998, 21.904], [7.426, 0.295, 20.028], [9.987, 6.237, 19.33], [8.815, 4.74, 18.43], [2.507, 3.748, 22.187], [6.567, 8.91, 19.525], [9.198, 7.247, 23.717], [6.388, 0.249, 23.665], [8.868, 5.498, 21.903], [5.534, 10.307, 13.833], [8.375, 0.576, 18.083], [8.87, 8.997, 21.904], [6.388, 3.749, 23.667], [5.091, 5.497, 23.293], [5.871, 2.244, 12.226], [7.788, 4.247, 20.034], [5.092, 1.996, 23.293], [3.628, 8.068, 14.419], [7.443, 7.146, 20.07], [1.092, 9.002, 21.704], [6.341, 5.502, 21.709], [4.997, 7.558, 19.323], [1.139, 3.749, 23.659], [3.946, 3.748, 23.715], [5.392, 7.124, 13.377], [2.75, 6.737, 15.501], [1.225, 1.928, 19.524], [6.79, 5.287, 17.839], [7.756, 0.246, 22.193], [1.224, 8.988, 18.448], [2.24, 3.701, 20.062], [1.061, 4.437, 15.817], [3.947, 0.247, 23.715], [3.237, 9.014, 19.422], [1.092, 2.002, 21.702], [3.62, 8.998, 21.9], [2.357, 0.326, 20.056], [10.343, 5.497, 23.289], [7.755, 3.748, 22.193], [6.34, 2.003, 21.709], [5.727, 1.651, 19.663], [10.77, 8.552, 16.075], [3.946, 7.247, 23.714], [1.606, 10.063, 16.807], [3.619, 5.498, 21.902], [9.217, 6.276, 16.834], [2.434, 7.148, 20.079], [10.002, 0.544, 16.474], [5.165, 10.632, 16.266], [4.536, 0.349, 12.224], [3.064, 6.389, 12.944], [10.831, 6.254, 13.982], [1.176, 1.661, 12.913], [5.427, 3.61, 17.168], [7.618, 1.064, 16.067], [4.659, 1.7, 17.71], [7.368, 6.436, 11.421], [5.439, 2.505, 15.062], [1.513, 3.786, 12.895], [10.754, 2.77, 16.687], [10.258, 8.455, 13.998], [1.076, 5.545, 12.038], [6.466, 9.894, 17.697], [9.27, 5.218, 15.029], [9.932, 1.303, 19.063], [2.681, 9.697, 15.097], [3.53, 4.612, 16.824], [8.536, 9.958, 14.346]]}, "run_times": ["melt and quench of 2 cells with the learned potential PET-MAD, 64 runs (167 atoms): 2,553 to 7,236 s each on 4 vCPUs (AMD EPYC, Intel Xeon).", "r²SCAN relaxation, 128 runs (167 atoms): 514 to 8,829 s each on 16 vCPUs (AMD EPYC, Intel Xeon).", "HSE06 single point, 4 runs (167 atoms): 463 to 1,348 s each on 16 vCPUs (AMD EPYC, Intel Xeon)."]}